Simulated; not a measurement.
{"property": "XPS core-level shifts at a defect", "host": "wurtzite GaN", "formula": "GaN", "space_group": "P6_3mc", "defect": "Al on a site of Ga", "symbol": "Al_Ga(0)", "charge": 0, "series": ["Core-level shifts of the host's atoms around a guest on a site of Ga in wurtzite GaN"], "method": "Every value is calculated by DFT, and not measured, in the plane-wave PAW program VASP 6.6.1. The cell has 156 sites, on a lattice from r²SCAN in our DFT code, with one mean-value k-point, a cutoff of 410 eV, a finer grid for the density than usual and the PAW files Al_GW, Ga_d_GW and N. The start is the lowest state of this charge in an earlier search of many sites, shapes and spins, in r²SCAN and HSE06. Its relaxation is in the meta-GGA r²SCAN, as a closed shell. That state's bonds, charges and core levels are used to choose at most three atoms, within 5.5 Å of the defect. On that structure, r²SCAN, the screened hybrid HSE06 and the GGA PBEsol give each one's binding energy as the difference of two total energies (ΔSCF), without and with a whole core hole. Its electron leaves the cell, the valence electrons relax, and the atoms and the other core electrons are held. The hole has no spin, and there is no spin–orbit coupling. Such an energy holds a constant of the PAW file, so only its shift is given, from a reference in the same supercell. Our own code aligns each cell with the perfect one by its far atoms' core levels, and takes out the potential of a charged defect's images, as Kumagai and Oba's point charges (Phys. Rev. B 89, 195205) in the crystal's calculated static permittivity. Bader charges are from critic2, with the smooth valence density summed in the whole density's basins, so they can differ from all-electron ones. The warm-ups start from neutral atoms' density, which in a charged cell draws a harmless warning from VASP's mixer (BRMIX).", "definitions": "A positive shift is to a higher binding energy. It's that between two peaks of one sample, with one Fermi level, in the limit of few defects. A defect that moves the Fermi level also moves all the peaks together, which isn't counted. A charged defect's own potential is counted, with no screening by free carriers or by a nearby defect of the other sign. The initial-state part is from the Kohn–Sham core level in the ground state, and the screening part is the rest, which is negative where the electrons screen the hole better than at the reference. The final state is the one that an SCF with a closed shell reached, and there are no satellites, widths or intensities. Few atoms lie beside a dilute defect, so a shift doesn't show that its peak could be seen. A small v is a vacancy.", "lab_check": "This method missed its lab check, whose mark was a mean miss of 25%. On 36 shifts of a host's atom with one or two known bonds changed, r²SCAN's mean miss was 0.63 eV, or 56% of the measured shifts' mean size (59% in HSE06 and 52% in PBEsol). Of the 34 that were measured at 0.3 eV or more, it gave 33 the right sign and 1 almost no shift, but it gave the smaller shift of Si–H in silicon the wrong sign. All are lines of O, C, Si, Ge or As, so no metal's line was checked, and none was measured at a lone defect in a bulk crystal. They are of the same bond at a surface, at an interface or in a film, where its strain, screening and charge differ. Our shift was too large in 13 of the 14 where our defect was charged (mostly O–H), and too small in 15 of the 22 where it was neutral. On 6 shifts between two forms of a guest, mostly in heavily doped or implanted samples, r²SCAN's mean miss was 2.55 eV (89%), with every sign right. Most of that miss is from two shifts in SiO₂ between forms of opposite charge, which it made about 2.5 times too large.", "known_error": "In our tests in r²SCAN, a cell about twice as large moved 35 shifts at 16 charged defects by a mean 0.02 eV (1.5% of their mean size) and at most 0.08, and 12 shifts at 6 neutral ones by a mean 0.04 eV (6%) and at most 0.15, at a deep defect in silicon. A cutoff of 600 eV with harder PAW files for the light elements moved 20 shifts by a mean 0.01 eV (0.7%). Like atoms' core levels in the perfect cells differ by up to 0.04 eV, and mostly by under 0.01, so a shift of under 0.1 eV means little. Searching 61 defects again, with three times the random moves, found a lower state at 7 of their 183 stable charges (4%).", "notes": ["Al's own line isn't given, as this defect is the reference for Al's other forms in this crystal."], "lines": [{"line": "N 1s", "atom": "N2", "which": "the N whose bonds the defect changes most, or one of several such, which is on or near a site of its own, 1.9 Å from the nearest part of the defect", "neighbours_in_r²SCAN": "1 Al at 1.89 Å and 3 Ga at 1.96 Å", "Bader_charge_in_r²SCAN_e": -1.81, "against": "the line of N in the perfect crystal", "shift_eV": {"r²SCAN": -0.08, "HSE06": -0.08, "PBEsol": -0.09}, "agreement_between_methods": "The three methods agree that it's within 0.1 eV of zero. They span 0.01 eV.", "parts_in_r²SCAN_eV": {"initial_state": -0.2, "screening": 0.12}, "alignment_and_images_included_in_r²SCAN_eV": 0.0, "reference_sites_in_r²SCAN": [{"neighbours": "4 Ga at 1.95 Å", "Bader_charge_e": -1.61}]}, {"line": "Ga 2p", "atom": "Ga12", "which": "of the Ga at and around the defect, the one with the largest initial-state shift, which is on or near a site of its own, 3.2 Å from the nearest part of the defect", "neighbours_in_r²SCAN": "4 N at 1.95 Å", "Bader_charge_in_r²SCAN_e": 1.61, "against": "the line of Ga in the perfect crystal", "shift_eV": {"r²SCAN": 0.02, "HSE06": 0.02, "PBEsol": 0.02}, "agreement_between_methods": "The three methods agree that it's within 0.1 eV of zero. They span 0.00 eV.", "parts_in_r²SCAN_eV": {"initial_state": 0.02, "screening": 0.0}, "alignment_and_images_included_in_r²SCAN_eV": 0.0, "reference_sites_in_r²SCAN": [{"neighbours": "4 N at 1.95 Å", "Bader_charge_e": 1.61}]}], "structure_in_r²SCAN": {"shape": "One Al lies on a 4-fold site of Ga, with 4 N at 1.89 to 1.90 Å.", "largest_force_eV_per_Å": 0.03, "triplet_above_the_closed_shell_at_this_structure_and_k_point_eV": 3.16, "nearest_and_most_shifted_atoms": {"columns": "atom, x, y and z (Å from the defect's middle), Bader charge (e), and initial-state shift (eV; Ga 2p and N 1s) from its own site in the perfect crystal, or for one of the defect's own atoms from its reference", "rows": ["Al1 0.000 0.000 0.000 +2.41 –", "N2 -1.549 -0.894 -0.617 -1.81 -0.20", "N3 1.549 -0.894 -0.617 -1.81 -0.20", "N4 0.000 1.789 -0.617 -1.81 -0.20", "N5 0.000 0.000 1.901 -1.80 -0.20", "Ga6 1.587 -0.916 -2.579 +1.61 +0.01", "Ga7 -1.588 -0.917 -2.578 +1.61 +0.01", "Ga8 -0.001 1.833 -2.579 +1.61 +0.01", "Ga9 -1.585 -0.914 2.586 +1.61 +0.01", "Ga10 1.585 -0.915 2.587 +1.61 +0.01", "Ga11 -0.001 1.831 2.586 +1.61 +0.01", "Ga12 3.172 0.000 0.003 +1.61 +0.02", "Ga13 1.586 2.748 0.003 +1.61 +0.01", "Ga14 1.588 -2.747 0.004 +1.61 +0.02", "Ga15 -1.586 -2.748 0.005 +1.61 +0.01", "Ga16 -3.173 0.000 0.004 +1.61 +0.01", "N17 -0.001 0.000 -3.230 -1.62 -0.03"]}, "primitive_cell_Å": ["3.1839 0.0000 0.0000", "-1.5920 2.7574 0.0000", "0.0000 0.0000 5.1846"], "supercell_matrix": [[3, -1, 1], [-2, -3, 2], [1, -2, -2]], "nearest_image_Å": 12.6}, "run_times": ["r²SCAN relaxation in VASP, with core levels and a triplet's single point (156 atoms): 1,264 s on 16 vCPUs (AMD EPYC).", "r²SCAN relaxation of the perfect cell in VASP, with core levels (156 atoms): 701 s on 16 vCPUs (AMD EPYC).", "r²SCAN single point in VASP, and its Bader charges in critic2, 2 runs (156 atoms): 605 to 752 s each on 16 vCPUs (AMD EPYC).", "r²SCAN single points without a core hole and with each, in VASP, from a semilocal warm-up, 3 runs (156 atoms): 970 to 1,139 s each on 16 vCPUs (AMD EPYC, Intel Xeon).", "HSE06 single point without a core hole, in VASP, from a semilocal warm-up, 2 runs (156 atoms): 2,402 to 3,015 s each on 16 vCPUs (AMD EPYC).", "HSE06 single point with a core hole, in VASP, from a semilocal warm-up, 4 runs (156 atoms): 1,786 to 2,595 s each on 16 vCPUs (AMD EPYC, Intel Xeon).", "PBEsol single points without a core hole and with each, in VASP, from a semilocal warm-up, 3 runs (156 atoms): 486 to 920 s each on 16 vCPUs (AMD EPYC).", "PBEsol single point without a core hole, in VASP, from a semilocal warm-up (156 atoms): 181 s on 16 vCPUs (Intel Xeon)."]}